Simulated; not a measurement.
{"formula": "MnNi2Ir", "space_group": "I-4m2", "property": "magnetic ground state among collinear orders", "method": {"name": "r²SCAN", "program": "dft", "known_error": "On metals of V to Ni other than oxides and halides in our tests, it told rightly whether a magnet has a net moment or is an antiferromagnet in 82 of 96, made strong magnets' net moments 14% too large on average, and gave moments to 13 of 22 that have no magnetic order. Its competing phases and elements may have used any of our builds. Put on one zero, their energies agreed within 0.13 meV per atom in nine of ten, but about one magnetic run in fifty ended in another state."}, "notes": ["The moments are spins alone, and a site's is that within a sphere whose radius is about 0.4 of its atom's shortest bond.", "A label such as Ni1 counts that element's sites, in the structure's order.", "The values with spin–orbit coupling rest on a further run, with no atom moved and the spins started along c. All the others leave it out.", "Plain r²SCAN's moments in the antiferromagnetic metals that we tested were about right where the measured ones are large, but 1 to 2 μB too high where those are about 2 μB or less. Plain r²SCAN also gives moments, small or large, to many metals that have no magnetic order."], "caution": "Some of these results are doubtful; see the notes after them.", "structure": {"cell": {"a": 3.642, "c": 7.291}, "sites": [["Mn", "2a", 0, 0, 0], ["Ni", "2b", 0, 0, 0.5], ["Ni", "2c", 0, 0.5, 0.25], ["Ir", "2d", 0, 0.5, 0.75]], "relaxed_in": "r²SCAN", "starting_structure": "a calculated one from the Alexandria database"}, "values": {"magnetic_order": "antiferromagnetic", "kind_of_order_is_decided_in_this_method": true, "net_moment_μB_per_formula_unit": 0.0, "site_moments_μB": {"Mn": [3.39, -3.39], "Ni1": [0.68, -0.68]}, "with_spin_orbit": {"sizes_of_spin_moments_μB": {"Mn": 3.38, "Ni": {"from": 0.0, "to": 0.67}}}, "without_it_on_the_same_k_points": {"sizes_of_spin_moments_μB": {"Mn": 3.39, "Ni": {"from": 0.0, "to": 0.69}}}, "list_of_orders": [{"order": "the ground state's order (spins opposed in none of the Mn–Mn pairs at 3.66 Å, all at 4.44 Å and none at 7.21 Å)", "energy_meV_per_magnetic_atom": -94}, {"order": "spins opposed in all of the Mn–Mn pairs at 3.66 Å, half at 4.44 Å and none at 7.21 Å", "energy_meV_per_magnetic_atom": -55}, {"order": "spins opposed in half of the Mn–Mn pairs at 3.66 Å, half at 4.44 Å and all at 7.21 Å", "energy_meV_per_magnetic_atom": -36}, {"order": "spins opposed in half of the Mn–Mn pairs at 3.66 Å, 3/4 at 4.44 Å and none at 7.21 Å", "energy_meV_per_magnetic_atom": -13.0}, {"order": "parallel spins on Mn with Ni1 and Ni2 opposed", "energy_meV_per_magnetic_atom": 0}]}, "ground_state": {"method": "r²SCAN", "program": "dft", "energy_above_hull_meV_per_atom": 50}, "notes_on_the_results": {"notes": ["By their coarse meshes of k-points, the list's energies can be several meV off.", "Spins are parallel out to 2.57 Å, and opposed in all of the Mn–Ni1 pairs at 3.65 Å and in all of the Mn–Mn pairs at 4.46 Å. The spins form alternating (001) layers, 3.6 Å apart.", "This is the lowest state found from eight collinear starts. The list's distances and energies, per magnetic atom, are from rougher runs with fewer k-points, on the structure relaxed from parallel spins. With the two compared states relaxed and with the full k-points, this state lies 97 meV per magnetic atom below the state whose large Mn spins are parallel. The list leaves out further states, from −3.2 up. The atoms that count as magnetic here are all of the Mn and half of the Ni."]}}